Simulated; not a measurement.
{"formula": "C14H17ClN2OS2", "space_group": "P-1", "property": "refractive index and optical absorption", "method": {"name": "r²SCAN+rVV10 by independent particles, moved to HSE06's gap, without excitons, local fields, phonons or spin–orbit coupling", "program": "dft", "known_error": "In our tests on three crystals of molecules or rare-gas atoms the refractive index was 6 to 9% too high, partly because their relaxed cells are denser than the measured ones."}, "notes": ["Local fields, which are strong in a molecule or a molecular ion, would lower the index most along its bonds, and can halve the birefringence, though they hardly changed a carbonate's.", "The onsets rest on HSE06's gap, which is too narrow in such crystals, and leave out excitons, which lower a real edge and so take back much of that error, or reverse it. In our two tests, that gap lay 0.3 and 0.4 eV above the measured edge of absorption.", "Coordinates of k are in the reciprocal axes of the conventional cell.", "The remaining notes are on the crystal's structure and ground state.", "In a crystal of molecules, the gap in r²SCAN+rVV10 was typically 35 to 45% narrower than by G₀W₀ in our tests."], "values": {"refractive_index_at_long_wavelengths": 1.82, "electronic_permittivity": 3.3, "refractive_index_at_589_nm": 1.87, "refractive_index_at_589_nm_by_polarisation": {"at 18° from a": 1.74, "at 39° from b": 1.81, "at 52° from c": 2.05}, "birefringence_at_long_wavelengths": 0.262, "birefringence_at_589_nm": 0.307, "abbe_number": 21, "onset_of_direct_absorption_at_1_per_μm_eV": 4.06, "onset_above_band_gap_eV": 0.06, "onset_of_direct_absorption_at_10_per_μm_eV": 4.53, "direct_absorption_at_589_nm_per_μm": 0, "efficiency_of_an_ideal_solar_cell_0.5_μm_thick_by_direct_absorption_percent": 0.0}, "structure": {"cell": {"a": 7.085, "b": 10.708, "c": 10.561, "alpha": 82.78, "beta": 71.8, "gamma": 71.61}, "sites": [["C", "2i", 0.0309, 0.1781, 0.4534], ["C", "2i", 0.0253, 0.6727, 0.5427], ["C", "2i", 0.1011, 0.6453, 0.0433], ["C", "2i", 0.0934, 0.5391, 0.1344], ["C", "2i", 0.125, 0.9136, 0.6769], ["C", "2i", 0.1545, 0.1731, 0.8118], ["C", "2i", 0.2415, 0.6239, 0.9157], ["C", "2i", 0.2271, 0.6199, 0.4332], ["C", "2i", 0.2227, 0.4137, 0.0968], ["C", "2i", 0.2809, 0.0301, 0.8285], ["C", "2i", 0.3343, 0.8144, 0.4583], ["C", "2i", 0.3709, 0.4993, 0.8785], ["C", "2i", 0.3594, 0.3945, 0.9694], ["C", "2i", 0.3995, 0.6649, 0.4532], ["H", "2i", -0.0142, 0.5553, 0.2333], ["H", "2i", 0.0251, 0.1639, 1.0117], ["H", "2i", 0.0425, 0.6292, 0.6396], ["H", "2i", 0.0528, 0.1354, 0.5491], ["H", "2i", 0.1028, 0.3517, 0.4749], ["H", "2i", 0.1711, 0.1369, 0.374], ["H", "2i", 0.2039, 0.9807, 0.9168], ["H", "2i", 0.2021, 0.6575, 0.3365], ["H", "2i", 0.2514, 0.7066, 0.8458], ["H", "2i", 0.2166, 0.3303, 0.1661], ["H", "2i", 0.2701, 0.5125, 0.4325], ["H", "2i", 0.3023, 0.8588, 0.365], ["H", "2i", 0.4296, 0.0306, 0.8396], ["H", "2i", 0.4312, 0.6229, 0.5472], ["H", "2i", 0.4557, 0.8492, 0.4711], ["H", "2i", 0.4823, 0.484, 0.7807], ["H", "2i", 0.455, 0.3661, 0.6266], ["O", "2i", 0.176, 0.2325, 0.7039], ["N", "2i", 0.0266, 0.2257, 0.9298], ["N", "2i", 0.1403, 0.8594, 0.5659], ["S", "2i", 0.0963, 0.0392, 0.1981], ["S", "2i", 0.3609, 0.934, 0.6838], ["Cl", "2i", 0.4759, 0.7621, 0.0772]], "relaxed_in": "r²SCAN+rVV10", "starting_structure": "a measured one from the Crystallography Open Database"}, "ground_state": {"method": "r²SCAN+rVV10", "program": "dft", "energy_above_hull_meV_per_atom": 186, "magnetic_order": "none"}, "notes_on_the_results": {"notes": ["Every transition is moved up by 0.75 eV, which makes the least direct gap 4.06 eV, as in HSE06. The band gap in HSE06 is 4.01 eV, and without phonons nothing is absorbed between the two.", "The transition across r²SCAN+rVV10's least direct gap, at a point near k = (0.35, −0.03, 0.37), is weak: its Kane energy 2|p|²/m is 0.19 eV, as a mean over polarisations. The first transition at that point whose mean Kane energy is 1 eV or more lies 0.58 eV higher.", "Some polarisation reaches 1 per μm at 4.06 eV, and at 4.38 eV all of them do, a spread of 0.32 eV. The first polarisation lies at 37° from c and the last at 50° from c, 83° apart. In between, the strongest absorption falls back to 0.03 per μm, at 4.24 eV.", "Up to 11 eV, the mean ε₂, smoothed by 0.1 eV, has peaks of 5.9 at 4.7 eV and 2.5 at 6.2 eV.", "The remaining notes are on the crystal's structure and ground state.", "Its volume ends 6% smaller than in the measured structure from which it began. The calculation leaves out thermal and zero-point expansion."]}, "run_times": {"this_property": ["HSE06 single point with band energies (74 atoms, 12 k-points, bands at 8 k-points): 50 s on 32 vCPUs (AMD EPYC).", "r²SCAN+rVV10 single point with independent-particle optics (74 atoms, 32 k-points, 284 bands, k·p interpolation between the k-points): 80 s on 16 vCPUs (Intel Xeon).", "r²SCAN+rVV10 single point with independent-particle optics (74 atoms, 32 k-points, 1 k-point for the optics, 103 empty bands): 26 s on 16 vCPUs (AMD EPYC).", "Together these used 55 vCPU-minutes."]}}